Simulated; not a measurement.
{"formula": "Pd2Ge", "space_group": "Pnma", "property": "orbital make-up of the electronic states", "method": {"name": "r²SCAN, with Löwdin's projections of the states", "program": "our DFT code", "known_error": "In our tests on 61 crystals, our DFT code and VASP agreed within 0.05 eV on a centre and 1 point on a share nine times in ten, but another choice of orbitals often changes a share by 10 to 60% of itself, and typically moves a centre by 0.1 eV, or by 0.3 for an early metal's d and 0.7 for a metal's p."}, "notes": ["Our DFT code projects the states on free atoms' orbitals, made orthogonal by Löwdin's method, and our own script averages over energy, so counts and shares are approximate.", "A shell's centre is the mean energy of the middle 80% of its filled states, over all its element's atoms, and its marks are the means around their 10% and 90% points. Its count includes its share of the bonds, so a formally empty shell has one too.", "Energies are from the Fermi level, and states are counted down to −12 eV, or −17 for Ge 4s and Ge 4p. A shell may have gaps between its marks, so its centre is a mean and needn't be a level. Weight in a distant band can pull a mark far out, and the centre too.", "Densities of states are of both spins, and are converged to about 5%, except beside narrow peaks and in dips. Those at the Fermi level are averaged over about 0.1 eV, so beside a steep edge they take in its tail.", "The rest of the states lies in shells that aren't named, such as most elements' outer s, or in no orbital, as between the atoms. Most metals' empty p shells aren't projected on, so their neighbours' counts and shares take in part of that weight."], "structure": {"cell": {"a": 6.465, "b": 3.739, "c": 7.533}, "sites": [["Pd", "4c", 0.0336, 0.25, 0.1603], ["Pd", "4c", 0.1378, 0.25, 0.5705], ["Ge", "4c", 0.2497, 0.25, 0.8751]], "relaxed_in": "r²SCAN", "starting_structure": "a calculated one from the Alexandria database"}, "values": {"filled_shells": {"Pd 4d": {"electrons_per_atom": 9.3, "centre_eV": -3.56, "lower_mark_eV": -5.6, "upper_mark_eV": -1.9}, "Ge 4s": {"electrons_per_atom": 1.4, "centre_eV": -9.61, "lower_mark_eV": -10.9, "upper_mark_eV": -2.6}, "Ge 4p": {"electrons_per_atom": 2.7, "centre_eV": -4.42, "lower_mark_eV": -6.4, "upper_mark_eV": -1.0}}, "states_at_the_fermi_level_per_eV_per_atom": 0.19, "mean_states_per_eV_per_atom_in_ranges_from_the_fermi_level": {"−1.5 to 0 eV": 0.34, "−0.3 to 0 eV": 0.18, "0 to 0.3 eV": 0.2, "0 to 1.5 eV": 0.35}, "shares_at_the_fermi_level_percent": {"Ge 4p": 43, "Pd 4d": 39, "Ge 4s": 8, "the rest": 10}, "states_at_the_fermi_level_per_eV_per_atom_of_its_element": {"Pd 4d": 0.11, "Ge 4s": 0.047, "Ge 4p": 0.25}}, "ground_state": {"method": "r²SCAN", "program": "our DFT code", "energy_above_hull_meV_per_atom": 11, "magnetic_order": "none"}, "notes_on_the_results": {"notes": ["Within 1.5 eV of the Fermi level the density of states, per eV and atom and averaged over about 0.1 eV, is highest (0.60) at the lower end of that range. Within 1.5 eV of the Fermi level it is lowest (0.17) at −0.20 eV.", "The remaining notes are on the crystal's structure and ground state.", "The crystal lies 11 meV per atom above another structure of this formula, one from the Materials Project in space group P-62m."]}, "run_times": {"this_property": ["Our DFT code, r²SCAN single point with density of states (12 atoms, 300 k-points, 1,620-point k-mesh for the density of states): 38 s on 16 vCPUs (AMD EPYC)."]}}